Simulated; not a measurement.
{"formula": "InTaO4", "space_group": "Pnc2", "property": "Raman spectrum", "method": {"name": "harmonic modes at Γ, from force constants, Born charges and Raman tensors by perturbation theory in r²SCAN, with Placzek's formula for a powder's areas at 532 nm and 300 K, off resonance", "program": "The DFT code, with our own scripts for the modes, their symmetries and their areas", "known_error": "In our tests on 40 insulators, half of 110 measured Raman lines were met within 1.4%, and nine in ten within 7%; the line of largest area was the one that is measured strongest in 8 of 10 crystals (whose spectra we took from memory), and no efficiency was set against a measured one."}, "notes": ["Strongest means of largest area. Widths aren't calculated, and a narrow line may stand taller.", "Only a few kinds of bond are examined in naming a mode's motion, so it may also stretch others.", "Polar modes are given at their transverse frequencies, with only the Raman area that is scattered within about 15 cm⁻¹ of those. Their longitudinal and oblique waves scatter at other frequencies, and are left out of the lines, the total and the shares.", "Stability away from Γ wasn't calculated.", "The values leave out spin–orbit coupling.", "The remaining notes are on the crystal's structure and ground state.", "In a wide-gap oxide of Ti, V, Nb, Ta, Mo or W, the gap in r²SCAN is typically 0 to 15% below the measured edge of absorption, by our tests."], "caution": "The crystal's structure or ground state is in some doubt; see the notes after the results.", "values": {"lines_allowed_by_symmetry": 33, "strongest_line_cm-1": 423, "strongest_line_percent_of_area": 21, "strongest_line_efficiency_1e-9_per_cm_per_sr": 160, "total_efficiency_1e-9_per_cm_per_sr": 790, "lines": [{"frequency_cm-1": 118, "symmetry": "A1", "area_percent_of_strongest": 11, "kinetic_energy_and_motion": "In 54%, Ta 38%"}, {"frequency_cm-1": 119, "symmetry": "B1", "area_percent_of_strongest": "<1", "kinetic_energy_and_motion": "In 50%, Ta 44%"}, {"frequency_cm-1": 139, "symmetry": "B2", "area_percent_of_strongest": 13, "kinetic_energy_and_motion": "Ta 52%, In 35%"}, {"frequency_cm-1": 155, "symmetry": "B2", "area_percent_of_strongest": 3, "kinetic_energy_and_motion": "In 66%, Ta 20%"}, {"frequency_cm-1": 174, "symmetry": "B2", "area_percent_of_strongest": 6, "kinetic_energy_and_motion": "In 47%, Ta 45%"}, {"frequency_cm-1": 177, "symmetry": "B1", "area_percent_of_strongest": "<1", "kinetic_energy_and_motion": "O 55%, Ta 24%, In 21%"}, {"frequency_cm-1": 181, "symmetry": "A2", "area_percent_of_strongest": "<1", "kinetic_energy_and_motion": "Ta 63%, In 31%"}, {"frequency_cm-1": 191, "symmetry": "B1", "area_percent_of_strongest": "<1", "kinetic_energy_and_motion": "O 72%, In 22%"}, {"frequency_cm-1": 207, "symmetry": "B2", "area_percent_of_strongest": 26, "kinetic_energy_and_motion": "O 67%, Ta 21%"}, {"frequency_cm-1": 214, "symmetry": "A2", "area_percent_of_strongest": 24, "kinetic_energy_and_motion": "In 67%, Ta 27%"}, {"frequency_cm-1": 251, "symmetry": "A1", "area_percent_of_strongest": 20, "kinetic_energy_and_motion": "O 91%"}, {"frequency_cm-1": 259, "symmetry": "B1", "area_percent_of_strongest": 13, "kinetic_energy_and_motion": "O 53%, Ta 29%, In 18%"}, {"frequency_cm-1": 279, "symmetry": "B1", "area_percent_of_strongest": 10, "kinetic_energy_and_motion": "In 49%, O 32%, Ta 19%"}, {"frequency_cm-1": 296, "symmetry": "A1", "area_percent_of_strongest": 40, "kinetic_energy_and_motion": "O 93%"}, {"frequency_cm-1": 303, "symmetry": "B2", "area_percent_of_strongest": 23, "kinetic_energy_and_motion": "O 96%"}, {"frequency_cm-1": 318, "symmetry": "A2", "area_percent_of_strongest": 1, "kinetic_energy_and_motion": "O 98%"}, {"frequency_cm-1": 372, "symmetry": "B1", "area_percent_of_strongest": 1, "kinetic_energy_and_motion": "O 79%"}, {"frequency_cm-1": 376, "symmetry": "A2", "area_percent_of_strongest": 11, "kinetic_energy_and_motion": "O 97%"}, {"frequency_cm-1": 402, "symmetry": "B1", "area_percent_of_strongest": 16, "kinetic_energy_and_motion": "O 98%"}, {"frequency_cm-1": 423, "symmetry": "A1", "area_percent_of_strongest": 100, "kinetic_energy_and_motion": "O 100%"}, {"frequency_cm-1": 427, "symmetry": "B2", "area_percent_of_strongest": 17, "kinetic_energy_and_motion": "O 97%"}, {"frequency_cm-1": 438, "symmetry": "A2", "area_percent_of_strongest": 2, "kinetic_energy_and_motion": "O 98%"}, {"frequency_cm-1": 460, "symmetry": "A1", "area_percent_of_strongest": 29, "kinetic_energy_and_motion": "O 94%"}, {"frequency_cm-1": 470, "symmetry": "B2", "area_percent_of_strongest": 20, "kinetic_energy_and_motion": "O 95%; stretches Ta–O"}, {"frequency_cm-1": 520, "symmetry": "B2", "area_percent_of_strongest": 7, "kinetic_energy_and_motion": "O 95%; stretches Ta–O"}, {"frequency_cm-1": 557, "symmetry": "B1", "area_percent_of_strongest": 5, "kinetic_energy_and_motion": "O 93%; stretches Ta–O"}, {"frequency_cm-1": 574, "symmetry": "A2", "area_percent_of_strongest": "<1", "kinetic_energy_and_motion": "O 100%"}, {"frequency_cm-1": 608, "symmetry": "A1", "area_percent_of_strongest": 36, "kinetic_energy_and_motion": "O 97%; stretches Ta–O"}, {"frequency_cm-1": 636, "symmetry": "A2", "area_percent_of_strongest": "<1", "kinetic_energy_and_motion": "O 96%; stretches Ta–O"}, {"frequency_cm-1": 639, "symmetry": "B2", "area_percent_of_strongest": 1, "kinetic_energy_and_motion": "O 97%; stretches Ta–O"}, {"frequency_cm-1": 683, "symmetry": "B1", "area_percent_of_strongest": 9, "kinetic_energy_and_motion": "O 94%; stretches Ta–O"}, {"frequency_cm-1": 737, "symmetry": "A1", "area_percent_of_strongest": 36, "kinetic_energy_and_motion": "O 100%; stretches Ta–O"}, {"frequency_cm-1": 849, "symmetry": "A2", "area_percent_of_strongest": 1, "kinetic_energy_and_motion": "O 99%; stretches Ta–O"}], "optical_modes_by_where_symmetry_allows_them": {"Raman": "8A2", "Raman and infrared": "7A1 + 9B1 + 9B2"}, "mean_electronic_permittivity": 4.56}, "structure": {"cell": {"a": 5.237, "b": 4.804, "c": 5.774}, "sites": [["In", "2a", 0, 0, 0], ["Ta", "2b", 0.5, 0, 0.3624], ["O", "4c", 0.1922, 0.2095, 0.2879], ["O", "4c", 0.3483, 0.7409, 0.5689]], "relaxed_in": "r²SCAN", "starting_structure": "a calculated one from the Alexandria database"}, "ground_state": {"method": "r²SCAN", "program": "dft", "energy_above_hull_meV_per_atom": 30, "magnetic_order": "none"}, "notes_on_the_results": {"notes": ["In the vibration at 423 cm⁻¹, with the largest move of an atom taken as 0.1 Å, the first-order changes of length include −0.03 to +0.08 Å for Ta–O (1.90 to 2.20 Å long, and changing most at 2.20) and −0.07 to +0.04 Å for In–O (2.11 to 2.20 Å long, and changing most at 2.20).", "For the three strongest lines, the sites with at least 15% of the kinetic energy are: O2 (70%) and O1 (30%) in the A1 line at 423 cm⁻¹; O2 (92%) in the A1 line at 296 cm⁻¹; O2 (63%) and O1 (34%) in the A1 line at 608 cm⁻¹. An element's sites are numbered in the structure's order.", "The remaining notes are on the crystal's structure and ground state.", "The crystal lies 30 meV per atom above another structure of this formula, a measured one (COD 4329321) in space group P2/c."]}, "run_times": {"this_property": ["r²SCAN DFPT Γ-point phonons, permittivity and Born charges with their ground state (12 atoms, 72 k-points, further k-points of its own for the field's response): 28 s on 16 vCPUs (AMD EPYC).", "r²SCAN DFPT Raman tensors and χ⁽²⁾ with their ground state (12 atoms, 36 k-points, 4×4×4 k-mesh for the density and further k-points of its own for the field's response): 46 s on 16 vCPUs (Intel Xeon).", "Together these used 20 vCPU-minutes."]}}